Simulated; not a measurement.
{"formula": "CsLaTeCl2", "space_group": "Cmcm", "property": "electric field gradients and quadrupole couplings", "method": {"name": "r²SCAN+rVV10", "program": "dft", "known_error": "In our tests on 74 crystals, 83 quadrupole couplings of various elements lay typically 10% from the measured ones, and within 25% four times in five, though small ones can be far off."}, "notes": ["The gradients are for atoms at rest. Vzz is the tensor's principal value of largest size. A coupling is the size of eQVzz/h, for the isotope's tabulated quadrupole moment Q (Stone, IAEA, INDC(NDS)-0833, 2021).", "Spin–orbit coupling is left out, which can move the gradients at and beside Te. In our tests it moved some heavy elements' by next to nothing, and Bi's in Bi₂Se₃ by over half.", "The remaining notes are on the crystal's structure and ground state.", "The gap in r²SCAN+rVV10 is typically 20 to 30% too narrow, by our tests.", "With spin–orbit coupling a gap in r²SCAN+rVV10 is usually too narrow, so it needn't be nearer the real one than the gap without."], "caution": "Some of these results are doubtful; see the notes after them.", "values": {"sites": {"Cs": {"Vzz_1e21_V_per_m2": 4.97, "asymmetry": 0.97, "isotope": "133Cs", "quadrupole_coupling_size_MHz": 0.412, "highest_NQR_line_MHz": 0.079}, "La": {"Vzz_1e21_V_per_m2": -14.8, "asymmetry": 0.0, "isotope": "139La", "quadrupole_coupling_size_MHz": 73.9, "highest_NQR_line_MHz": 15.8}, "Te": {"Vzz_1e21_V_per_m2": -13.4, "asymmetry": 0.01}, "Cl": {"Vzz_1e21_V_per_m2": 1.92, "asymmetry": 0.18, "Vzz_axis": "towards a neighbouring La", "isotope": "35Cl", "quadrupole_coupling_size_MHz": 3.8, "highest_NQR_line_MHz": 1.91}}}, "structure": {"cell": {"a": 4.61, "b": 18.206, "c": 9.234}, "sites": [["Cs", "4c", 0, 0.2805, 0.25], ["La", "4a", 0, 0, 0], ["Te", "4c", 0, 0.5051, 0.25], ["Cl", "8f", 0, 0.1505, 0.514]], "relaxed_in": "r²SCAN+rVV10", "starting_structure": "a calculated one from the Alexandria database"}, "ground_state": {"method": "r²SCAN+rVV10", "program": "dft", "energy_above_hull_meV_per_atom": 80, "magnetic_order": "none"}, "notes_on_the_results": {"notes": ["By Löwdin's projections, Cl's p orbital along the axis of Vzz holds 1.77 electrons, and the two across it 1.83 each on average. These counts move charge from anions to cations, so they compare only between sites with like neighbours, and to about 0.03 electron. In our tests an imbalance of under 0.2 electron followed the gradient poorly.", "Where the asymmetry is near 1, Vzz's sign and axis say little."]}, "run_times": {"this_property": ["r²SCAN+rVV10 single point with electric field gradients (10 atoms, 120 k-points): 44 s on 4 vCPUs (Intel Xeon).", "r²SCAN+rVV10 single point (10 atoms, 120 k-points): 61 s on 4 vCPUs (Intel Xeon).", "Together these used 7.0 vCPU-minutes."]}}